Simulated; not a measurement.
{"formula": "FeCrF5", "space_group": "P-1", "property": "Bader charges", "method": {"name": "r²SCAN+U (U = 2.5 eV on Fe and 1 eV on Cr), with Bader's analysis of the density", "program": "our DFT code", "known_error": "In our tests on over 100 crystals, our DFT code's and VASP's mean charges of an element differed by 0.01 e in the median, and by about 0.3 e at most, in perchlorates, where our DFT code's match a calculation with all the electrons."}, "notes": ["A Bader charge is not an oxidation state: in a salt it's usually smaller, and in an alloy it also counts how the atoms share the space.", "Our own script averages the atoms' charges, and gives any maximum of the density on a bond between two like atoms of a non-metal or metalloid to those atoms.", "The remaining notes are on the crystal's structure and ground state.", "In our tests on five chlorides and bromides, the gap in r²SCAN with a U was up to 1.5 eV too narrow. We have tested no fluoride, whose gap may be several eV too narrow.", "r²SCAN+U can choose the wrong magnetic order, or give one to a crystal that really has none.", "With a U, an order of the d orbitals can distort a crystal far more than it really does."], "caution": "The crystal's structure or ground state is in some doubt; see the notes after the results.", "values": {"mean_charges_e": {"Fe": 1.63, "Cr": 2.09, "F": -0.75}, "mean_basin_volumes_Å3": {"Fe": 10.7, "Cr": 7.3, "F": 14.1}}, "structure": {"cell": {"a": 5.189, "b": 5.349, "c": 7.392, "alpha": 98.69, "beta": 110.15, "gamma": 106.46}, "sites": [["Fe", "2i", 0.2485, 0.4995, 0.7466], ["Cr", "1a", 0, 0, 0], ["Cr", "1f", 0.5, 0, 0.5], ["F", "2i", 0.1392, 0.7861, 0.8544], ["F", "2i", 0.2178, 0.6739, 0.4923], ["F", "2i", 0.2569, 0.9603, 0.2343], ["F", "2i", 0.2987, 0.3234, 0.0164], ["F", "2i", 0.3128, 0.2063, 0.6038]], "relaxed_in": "r²SCAN+U (U = 2.5 eV on Fe and 1 eV on Cr)", "starting_structure": "a calculated one from the Alexandria database"}, "ground_state": {"method": "r²SCAN+U", "program": "our DFT code", "energy_above_hull_meV_per_atom": 33, "magnetic_order": "ferrimagnetic"}, "notes_on_the_results": {"notes": ["The remaining notes are on the crystal's structure and ground state.", "The crystal's relaxation moved far from the starting structure.", "The crystal's relaxation began in space group C2/c with 14 atoms in the primitive cell, and didn't keep that symmetry."]}, "run_times": {"this_property": ["Our DFT code, r²SCAN+U single point with Bader charges (14 atoms, 245 k-points, spin-polarised): 61 s on 16 vCPUs (AMD EPYC)."]}}